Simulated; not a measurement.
{"formula": "BiF4", "space_group": "I4/mmm", "property": "one free layer's structure and bands, and the energy to peel it off the crystal", "method": {"name": "r²SCAN+rVV10, with HSE06 for the gap that is marked so", "program": "dft", "known_error": "In our tests its exfoliation energies lay within the wide scatter of measurements for three crystals and 35% under the one measurement for a fourth, the gaps of 11 monolayers were on average a fifth narrower than tunnelling spectra give on a substrate (which itself narrows them), and the ionisation energies of three dichalcogenides were within 0.15 eV of the usual values on a substrate, so that with the narrow gaps their affinities came out 0.4 to 0.6 eV too large, while wide-gap BN's ionisation energy was 1.5 eV too small. Those tests were all without HSE06."}, "notes": ["The layer's other figures leave out spin–orbit coupling.", "The shortest contact between the crystal's layers is F–F.", "The layer was relaxed with about 14 Å of vacuum between its images, keeping its symmetry, and wasn't tested for distortions or unstable vibrations. Its cell is converged to about 0.3% by its stress, with any steps made between relaxations in fixed cells.", "The space group and the ground state are the bulk crystal's, as are the sizes of the errors in the later notes, though their warnings about the method hold for the layer too.", "The remaining notes are on the crystal's structure and ground state.", "The gap of a halide in r²SCAN+rVV10 is typically 25 to 35% too narrow, by our tests."], "caution": "Some of these results are doubtful; see the notes after them.", "structure": {"free_layer": {"layer_group_in_its_standard_setting": "p4/mmm", "cell": {"a": 5.336, "b": 5.336, "gamma": 90.0}, "columns": ["element", "x", "y", "height_Å"], "atoms": [["Bi", 0.0, 0.0, 0.0], ["Bi", 0.5, 0.5, 0.0], ["F", 0.2329, 0.2329, -1.203], ["F", 0.2329, 0.7671, -1.203], ["F", 0.7671, 0.2329, -1.203], ["F", 0.7671, 0.7671, -1.203], ["F", 0.2329, 0.2329, 1.203], ["F", 0.2329, 0.7671, 1.203], ["F", 0.7671, 0.2329, 1.203], ["F", 0.7671, 0.7671, 1.203]], "relaxed_in": "r²SCAN+rVV10"}, "bulk_crystal": {"cell": {"a": 5.336, "c": 10.536}, "sites": [["Bi", "2a", 0, 0, 0], ["Bi", "2b", 0, 0, 0.5], ["F", "16m", 0.2327, 0.2327, 0.1143]], "relaxed_in": "r²SCAN+rVV10", "starting_structure": "a calculated one from the Materials Project"}}, "values": {"exfoliation_energy_meV_per_Å2": 9.0, "exfoliation_energy_meV_per_atom": 26, "exfoliation_energy_from_a_better_stacking_meV_per_Å2": 20.1, "layer_band_gap_eV": 1.45, "layer_gap_is_direct": false, "layer_least_direct_gap_eV": 1.84, "layer_valence_top_at": "M", "layer_conduction_bottom_at": "X", "layer_band_gap_hse06_eV": 2.32, "layer_band_gap_with_spin_orbit_eV": 1.44, "layer_ionisation_energy_eV": 9.18, "layer_electron_affinity_eV": 7.73, "layer_magnetic_order": "none", "layer_thickness_between_outermost_nuclei_Å": 2.41, "layer_strain_when_freed_percent": 0.0, "layer_spacing_in_the_crystal_Å": 5.27, "shortest_contact_between_layers_Å": 2.87}, "ground_state": {"method": "r²SCAN+rVV10", "program": "dft", "energy_above_hull_meV_per_atom": 110, "magnetic_order": "none"}, "notes_on_the_results": {"notes": ["By an estimate from runs of rigid layers, the crystal would gain 11.1 meV/Å² by sliding its layers to another stacking.", "Where the edges lie is less sure than the gap, since other valleys may come close.", "In HSE06, by the DFT code, at the same positions and without spin–orbit coupling, the layer's gap is 2.32 eV, indirect by 0.44 eV. The crystal's gap in HSE06 is 2.36 eV.", "In the DFT code's r²SCAN+rVV10, the layer's gap is 1.44 eV with spin–orbit coupling and 1.45 eV without.", "The remaining notes are on the crystal's structure and ground state.", "Another structure of this formula, one from Alexandria in space group I4_1/amd, lies 46 meV per atom below the crystal."]}, "run_times": {"this_property": ["r²SCAN+rVV10 single point, 23 runs (10 atoms): from 6 s to 26 s (both of those: 150 k-points) on 4 vCPUs, summing to 4.9 min.", "r²SCAN+rVV10 single point, 9 runs (10 atoms, 150 k-points): 5 to 10 s each on 16 vCPUs, summing to 57 s.", "r²SCAN+rVV10 relaxation in a fixed cell, 2 runs (10 atoms, 25 k-points, cell with vacuum): 21 s (5 steps) and 27 s (4 steps) on 4 vCPUs (Intel Xeon).", "r²SCAN+rVV10 single point with band energies, 4 runs (10 atoms): from 8 s (25 k-points, bands at 8 k-points, cell with vacuum) to 23 s (18 k-points, bands at 8 k-points) on 4 vCPUs, summing to 56 s.", "HSE06 single point with band energies, 2 runs (10 atoms): 15 s (36 k-points, bands at 2 k-points) and 26 s (5×5×5 k-mesh, bands at 4 k-points) on 16 vCPUs.", "r²SCAN+rVV10+SOC single point with band energies (10 atoms, 16 k-points, bands at 12 k-points, cell with vacuum): 10 s on 16 vCPUs (AMD EPYC).", "Together these used 55 vCPU-minutes."]}}